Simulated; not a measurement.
{"formula": "TiAu2", "space_group": "I4/mmm", "property": "relaxed structure and ground state", "method": {"name": "rev-vdW-DF2", "program": "VASP 6.6.1", "in_general": "The crystal is relaxed with density functional theory in VASP, a plane-wave PAW code, using rev-vdW-DF2, a nonlocal van der Waals functional, with spin. DFT starts from a learned potential's guess (PET-MAD or PET-OMat) where that lies near the starting structure, and from the starting structure too where the guess goes far. A few collinear magnetic orders are tried wherever a moment survives, and the relaxation keeps the starting symmetry unless such an order lowers it. All this is at 0 K, for perfectly ordered crystals, without zero-point energy, spin–orbit coupling or a Hubbard U. VASP gives the energies, forces and stresses, and our own optimiser moves the atoms and the cell, with the stress corrected for the finite cutoff."}, "structure": {"cell": {"a": 3.44, "c": 8.549}, "sites": [["Ti", "2a", 0, 0, 0], ["Au", "4e", 0, 0, 0.3356]], "relaxed_in": "rev-vdW-DF2", "starting_structure": "a calculated one from the Materials Project", "before_relaxation": {"space_group": "I4/mmm", "cell": {"a": 3.437, "c": 8.579}, "sites": [["Ti", "2a", 0, 0, 0], ["Au", "4e", 0, 0, 0.3356]]}}, "values": {"volume_Å3_per_atom": 16.86, "density_g_per_cm3": 14.51, "formation_energy_eV_per_atom": -0.469, "band_gap_eV": 0.0, "magnetic_order": "antiferromagnetic", "net_spin_moment_μB_per_formula_unit": 0.0, "largest_atomic_spin_moment_μB": 0.42}, "notes_on_the_results": {"notes": ["Relaxed TiAu₂: space group I4/mmm, 3 atoms in the primitive cell, 16.86 Å³ per atom, 14.51 g/cm³", "Neighbours: Ti has 10 Au (8 at 2.81 and 2 at 2.87 Å) and 4 Ti at 3.44 Å. Au has 5 Ti (4 at 2.81 and 1 at 2.87 Å) and 5 Au (1 at 2.81 and 4 at 2.84 Å).", "Formation energy: −0.469 eV per atom, from ω-Ti (space group P6/mmm; rev-vdW-DF2 puts this form 11 meV per atom lower than hcp Ti) and fcc Au (space group Fm-3m).", "Magnetism: antiferromagnetic, with no net moment. Spins are parallel out to 4.86 Å, and opposed in all of the Ti–Ti pairs at 4.92 Å and in none at 6.88 Å. The spins form alternating (001) layers, 4.3 Å apart. The moments within atomic spheres, whose radii are about 0.4 of each atom's shortest bond and so grow with it, are Ti ±0.42 μB. DFT often gives a metal weak moments that the real one lacks, so these may not be real.", "This is the lowest state found from five collinear starts. On the structure relaxed from parallel spins, rougher runs with fewer k-points give the states these energies in meV per Ti, by the share of Ti–Ti pairs that are opposed: this order (none at 3.44 Å, none at 4.87 Å and all at 4.91 Å), −8.1; parallel (0.3 μB on Ti), 0; half at 3.44 Å, all at 4.87 Å and half at 4.91 Å (0.2 μB on Ti), +4.3; no moments, +7.5. With each relaxed and with the full k-points, this state lies 8.2 meV per Ti below parallel spins.", "Band gap (rev-vdW-DF2): none, so it is a metal. The density of states at the Fermi level, averaged over about 0.1 eV, is 0.50 per eV per atom."]}, "run_times": {"this_calculation": ["VASP, rev-vdW-DF2 single point, 8 runs: from 21 s (3 atoms, 128 k-points, spin-polarised, light settings) to 3.8 min (6 atoms, 288 k-points, spin-polarised, light settings) on 16 vCPUs, summing to 11 min.", "The learned potential PET-OMat, finite-difference Hessian to precondition DFT's relaxation, 3 runs: from 10 s to 14 s (both of those: 3 atoms) on 4 vCPUs (AMD EPYC), summing to 34 s.", "VASP, rev-vdW-DF2 relaxation, 3 runs (spin-polarised, 3 steps): from 1.8 min (3 atoms, 400 k-points) to 8.5 min (6 atoms, 1,152 k-points) on 16 vCPUs (AMD EPYC), summing to 15 min.", "VASP, rev-vdW-DF2 single point with band energies (6 atoms, 1,152 k-points, bands at 130 k-points, spin-polarised): 4.8 min on 16 vCPUs (Intel Xeon).", "Together these used 8.4 vCPU-hours."]}}